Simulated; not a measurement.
{"formula": "ZnSiO3", "space_group": "C2/c", "property": "dielectric response", "method": {"name": "r²SCAN perturbation theory, at 0 K", "program": "dft", "known_error": "In our tests against measurements, in r²SCAN, electronic permittivities of main-group and closed-shell compounds were typically 4% too high (65 crystals), and static ones under 20 were 4% off (85, mostly measured at room temperature)."}, "notes": ["The indices and the reflectance, at normal incidence, hold well below the gap and above the vibrations, and the polarisability is by Clausius and Mossotti's relation. A single permittivity is a mean over directions, and the single index and the reflectance follow from the mean electronic permittivity. The principal indices are listed lowest first, and the birefringence is their spread.", "Tensors have x along a and y in the plane of a and b, and a Born tensor is that of the atom at its site's listed position, with a row for each direction of the field. An element's sites are numbered in the structure's order.", "The listed frequencies are harmonic, at Γ and transverse, with each degenerate set given once. Stability away from Γ wasn't calculated.", "The remaining notes are on the crystal's structure and ground state.", "The measured crystal that matches it was made under high pressure, and may be only metastable at normal pressure.", "The gap in r²SCAN is typically 20 to 30% too narrow, by our tests."], "values": {"static_permittivity": 8.22, "electronic_permittivity": 3.05, "ionic_permittivity": 5.17, "refractive_index": 1.75, "principal_refractive_indices": [1.729, 1.731, 1.779], "birefringence": 0.05, "reflectance_below_the_gap": 0.074, "electronic_polarisability_Å3_per_formula_unit": 5.38, "static_permittivity_tensor": [[8.57, 0, -0.38], [0, 9.94, 0], [-0.38, 0, 6.15]], "electronic_permittivity_tensor": [[2.99, 0, 0.01], [0, 3.0, 0], [0.01, 0, 3.17]], "born_charges_e": [{"site": "Zn1", "mean": 2.31, "tensor": [[2.17, 0, -0.11], [0, 2.38, 0], [-0.14, 0, 2.39]]}, {"site": "Zn2", "mean": 2.08, "tensor": [[1.96, 0, 0.04], [0, 1.97, 0], [0.03, 0, 2.31]]}, {"site": "Si", "mean": 3.35, "tensor": [[3.41, 0.37, 0.08], [-0.05, 3.15, 0.22], [0.1, 0.24, 3.49]]}, {"site": "O1", "mean": -1.8, "tensor": [[-1.57, -0.59, -0.14], [-0.52, -2.05, -0.36], [-0.13, -0.27, -1.77]]}, {"site": "O2", "mean": -1.89, "tensor": [[-2.3, 0.05, -0.26], [0.12, -1.58, 0.02], [-0.28, -0.03, -1.8]]}, {"site": "O3", "mean": -1.85, "tensor": [[-1.6, 0.25, 0.36], [0.25, -1.7, -0.69], [0.36, -0.74, -2.27]]}], "infrared_active_frequencies_cm-1": [105, 129, 141, 160, 195, 209, 232, 282, 290, 315, 338, 355, 420, 430, 471, 482, 487, 539, 555, 627, 776, 837, 895, 975, 999, 1011, 1060], "permittivity_that_each_adds": [0.14, 0.04, 1.04, 0.21, 0.96, 0.53, 0.12, 0.11, 0.19, 0.02, 0.02, 0.05, 0.04, 0.07, 0.15, 0.5, 0.02, 0.04, 0.1, 0.09, 0.01, 0.09, 0.28, 0.04, 0.06, 0.19, 0.07], "other_optical_frequencies_cm-1": [97, 107, 118, 125, 136, 139, 153, 227, 234, 250, 259, 305, 306, 336, 362, 392, 431, 453, 518, 533, 538, 554, 661, 783, 855, 933, 968, 984, 1016, 1066], "highest_polar_longitudinal_frequency_cm-1": 1125}, "measured": ["Measured on ZnSiO3 (amorphous): refractive index 1.65 (at 589 nm)."], "structure": {"cell": {"a": 9.8, "b": 9.204, "c": 5.294, "beta": 111.73}, "sites": [["Zn", "4e", 0, 0.109, 0.25], ["Zn", "4e", 0, 0.7661, 0.25], ["Si", "8f", 0.1976, 0.4154, 0.2334], ["O", "8f", 0.1207, 0.2606, 0.1253], ["O", "8f", 0.1231, 0.0865, 0.644], ["O", "8f", 0.1448, 0.4735, 0.4737]], "relaxed_in": "r²SCAN", "starting_structure": "a calculated one from the Materials Project"}, "ground_state": {"method": "r²SCAN", "program": "dft", "energy_above_hull_meV_per_atom": 28, "magnetic_order": "none"}, "notes_on_the_results": {"notes": ["Of the 5.17 that the ions add to the mean permittivity, 1.04 comes from the vibration at 141 cm⁻¹ (kinetic energy 68% Zn and 23% O), 0.96 from that at 195 cm⁻¹ (47% Zn, 42% O and 11% Si) and 0.53 from that at 209 cm⁻¹ (80% O, 10% Zn and 10% Si). The lowest vibration that adds 0.1 or more is at 105 cm⁻¹ (48% Zn and 44% O), and adds 0.14. The polar vibrations' mean frequency, weighted by what each adds and taken over inverse squares, is 204 cm⁻¹.", "The lowest optical vibration's kinetic energy is 83% Zn and 14% O, and the highest one's 86% O and 13% Si.", "The structure's symmetry forbids piezoelectricity.", "The remaining notes are on the crystal's structure and ground state.", "The crystal's relaxation began in space group P2_1/c with 40 atoms in the primitive cell, and ended within 0.03 Å of the higher symmetry of space group C2/c."]}, "run_times": {"this_property": ["r²SCAN DFPT Γ-point phonons, permittivity and Born charges with their ground state (20 atoms, 45 k-points, further k-points of its own for the field's response): 3.3 min on 4 vCPUs (Intel Xeon Platinum 8124M)."]}}